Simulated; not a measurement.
{"formula": "La3Y2Ir2", "space_group": "C2/m", "property": "orbital make-up of the electronic states", "method": {"name": "r²SCAN, with Löwdin's projections of the states", "program": "our DFT code", "known_error": "In our tests on 61 crystals, our DFT code and VASP agreed within 0.05 eV on a centre and 1 point on a share nine times in ten, but another choice of orbitals often changes a share by 10 to 60% of itself, and typically moves a centre by 0.1 eV, or by 0.3 for an early metal's d and 0.7 for a metal's p."}, "notes": ["Our DFT code projects the states on free atoms' orbitals, made orthogonal by Löwdin's method, and our own script averages over energy, so counts and shares are approximate.", "A shell's centre is the mean energy of the middle 80% of its filled states, over all its element's atoms, and its marks are the means around their 10% and 90% points. Its count includes its share of the bonds, so a formally empty shell has one too.", "Energies are from the Fermi level, and states are counted down to −12 eV, or −17 for La 5d and Y 4d. A shell may have gaps between its marks, so its centre is a mean and needn't be a level. Weight in a distant band can pull a mark far out, and the centre too.", "Densities of states are of both spins, and are converged to about 5%, except beside narrow peaks and in dips. Those at the Fermi level are averaged over about 0.1 eV, so beside a steep edge they take in its tail.", "The rest of the states lies in shells that aren't named, such as most elements' outer s, or in no orbital, as between the atoms. Most metals' empty p shells aren't projected on, so their neighbours' counts and shares take in part of that weight.", "The d shells of La and Y are wide enough to take in part of the neighbours' states, so their weight in the filled states and at the Fermi level can be too high.", "The f shell of La is empty in the free atom, so its count is mixed in from other states, and its weight in the filled states and at the Fermi level depends much on the projection.", "These states are calculated without spin–orbit coupling, which would split Ir 5d."], "values": {"filled_shells": {"La 5d": {"electrons_per_atom": 2.3, "centre_eV": -1.94, "lower_mark_eV": -3.7, "upper_mark_eV": -0.3}, "La 4f": {"electrons_per_atom": 0.2, "centre_eV": -1.93, "lower_mark_eV": -3.2, "upper_mark_eV": -0.2}, "Y 4d": {"electrons_per_atom": 1.8, "centre_eV": -1.76, "lower_mark_eV": -3.5, "upper_mark_eV": -0.2}, "Ir 5d": {"electrons_per_atom": 8.0, "centre_eV": -2.72, "lower_mark_eV": -3.3, "upper_mark_eV": -2.0}}, "states_at_the_fermi_level_per_eV_per_atom": 0.83, "mean_states_per_eV_per_atom_in_ranges_from_the_fermi_level": {"−1.5 to 0 eV": 0.7, "−0.3 to 0 eV": 0.79, "0 to 0.3 eV": 0.89, "0 to 1.5 eV": 1.21}, "shares_at_the_fermi_level_percent": {"La 5d": 45, "Y 4d": 28, "Ir 5d": 6, "La 4f": 5, "the rest": 16}, "states_at_the_fermi_level_per_eV_per_atom_of_its_element": {"La 5d": 0.87, "La 4f": 0.094, "Y 4d": 0.82, "Ir 5d": 0.17}}, "structure": {"cell": {"a": 12.491, "b": 3.965, "c": 9.164, "beta": 115.52}, "sites": [["La", "2a", 0, 0, 0], ["La", "4i", 0.1138, 0, 0.4235], ["Y", "4i", 0.3213, 0, 0.1867], ["Ir", "4i", 0.3151, 0, 0.755]], "relaxed_in": "r²SCAN", "starting_structure": "a calculated one from the Alexandria database"}, "ground_state": {"method": "r²SCAN", "program": "our DFT code", "energy_above_hull_meV_per_atom": 57, "magnetic_order": "none"}, "notes_on_the_results": {"notes": ["Within 1.5 eV of the Fermi level the density of states, per eV and atom and averaged over about 0.1 eV, is highest (1.43) at +1.30 eV. Within 1.5 eV of the Fermi level it is lowest (0.51) at −1.25 eV."]}, "run_times": {"this_property": ["Our DFT code, r²SCAN single point with density of states (7 atoms, 10×10×10 k-mesh, 18×18×18 k-mesh for the density of states): 1.7 min on 16 vCPUs (AMD EPYC)."]}}